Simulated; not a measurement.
{"title": "On fluorinated α-Al₂O₃(0001), with 15.3 F per nm², Ga(CH₃)₃ hands one CH₃ to one Al atom, and leaves with one of the surface's halogen atoms", "sort": "barrier of a ligand exchange", "process": "A model of a step in thermal atomic layer etching. Materials and reagents are varied systematically, so this pair needn't be a known or workable etch.", "equation": "F* + Ga(CH₃)₃ → CH₃* + GaF(CH₃)₂", "notation": "A star marks what is bound to the surface. Each gas is the one written molecule, though some would condense or form dimers, as those of Al and Ga do strongly.", "surface": "fluorinated α-Al₂O₃(0001), with 15.3 F per nm². The reacting atom is one of the top Al atoms, chosen for its bonds to F. It starts with 3 O and 3 F as neighbours, of which no F is terminal. Only paths that hand the ligand to that atom were searched.", "series": [{"series": "On fluorides and fluorinated surfaces, Ga(CH₃)₃ hands one CH₃ to a metal atom, and leaves with one of the surface's halogen atoms", "what_changes": "the surface", "here": "fluorinated α-Al₂O₃(0001), with 15.3 F per nm²"}, {"series": "On surfaces of Al₂O₃ that end in a halide, Ga(CH₃)₃ hands one CH₃ to a metal atom, and leaves with one of the surface's halogen atoms", "what_changes": "the face or the site", "here": "fluorinated α-Al₂O₃(0001), with 15.3 F per nm²"}, {"series": "On fluorinated α-Al₂O₃(0001), with 15.3 F per nm², a reagent hands one CH₃ to one Al atom, and leaves with one of the surface's halogen atoms", "what_changes": "the reagent", "here": "Ga(CH₃)₃"}, {"series": "On fluorinated α-Al₂O₃(0001), with 15.3 F per nm², M(CH₃)₃ hands one CH₃ to one Al atom, and leaves with one of the surface's halogen atoms", "what_changes": "the central atom M", "here": "Ga"}, {"series": "On fluorinated α-Al₂O₃(0001), with 15.3 F per nm², GaL₃ hands one L to one Al atom, and leaves with one of the surface's halogen atoms", "what_changes": "the ligand L", "here": "CH₃"}], "method": {"slab": "The slab was cut from the bulk crystal, with 4 Al–O₃–Al layers, of which the lowest is held. Each outer Al and its three O were replaced by three F. Its back has the same ending, which is held too. For this record DFT relaxed all but the 28 held atoms of the slab's 126 (Al₄₂O₄₂F₄₂), in a periodic cell of 12.58 by 12.58 Å at 120° (1.37 nm²) that is 22.5 Å high.", "dft": "Plane-wave PAW DFT, with a cutoff of 570 eV (around which the plane waves fade out), the Γ point alone, Gaussian smearing of 0.02 eV and a dipole correction. Each gas is one molecule in a box, at the same cutoff. Structures were converged on r²SCAN+rVV10's own forces, to 0.03 eV/Å unless a doubt says otherwise, by our optimiser, in which a learned potential only chooses the next point. Each energy is then a single point with a search for lower electronic states, magnetic ones included. The values in HSE06-D3(BJ), rev-vdW-DF2, RPBE and ωB97M-V are such single points on r²SCAN+rVV10's structures, and not those methods' own minima or saddles. RPBE has no dispersion term, so can put a state that dispersion binds, as it does a large adsorbed molecule, far too high.", "search": "Paths were searched with the potential PET-MAD (PET-MAD-S 1.6, learned from r²SCAN without spin), with D3(BJ) added. From 48 choices of reacting atoms it relaxed 225 poses with the bonds half made, tried to climb from 41 of them to saddles, and drove the bonds from 52 other starts, and found 56 paths, repeats included. The choices were of these sorts: Ga goes to a bridging F of the same Al atom; Ga goes to a bridging F that isn't bonded to that Al atom. 4 of the lowest paths were then tried in DFT. The record gives one that runs downhill from the gas if there is one, and otherwise the lowest, preferring those without side reactions. Each saddle has a negative curvature in DFT, and was followed down on both sides. A lower path, or another reaction altogether, may exist. Any barrier between the gas and the path's start wasn't searched for in DFT. Where a path's products lie above its saddle, it was ranked mostly by their energy in the potential. The potential also searched for deeper bound states, from about 30 starts in which the ligand had already passed. In r²SCAN+rVV10, none had a rise to the products over 0.1 eV above the path's largest.", "zero_point_terms": "They are harmonic, from the vibrations of 15 atoms at and around the reacting bonds, with all the others held. None is given for a value whose free molecule isn't wholly among those atoms.", "warnings": "The optimiser's points go through the program's interface for dynamics, which can warn of a trajectory's energy whenever the search jumps to an unrelated structure. A real change of electronic state at a given structure shows against its single point, and is then listed as a doubt."}, "known_errors": ["This sort missed our check against the temperatures at which chlorosilanes begin to exchange Cl for F on fluoride powders, which tests only an order. Over 14 cases, the path's highest point over the free reagent in r²SCAN+rVV10 put 16 of 22 like pairs (73%) in the measured order, where the mark was 75% and chance gives 50%. No other reagent or sort of surface was tested. Si(CH₃)₄, which doesn't react, lay above SiCl₄ on 5 of the 5 fluorides that have both values, where the mark was 5 of 6. No single step's measured barrier was found.", "A search with twice the effort and another seed led DFT to a highest saddle or a product over 0.1 eV lower in 8 of 28 repeated cases (by up to 1.19 eV), and to another sort of outcome in 3. On bare oxides alone, it found a lower one in 4 of 7. A finer k-mesh changed 14 cases' energies by 0.003 eV on average (0.4% of their mean size), and by at most 0.01.", "Molecules and crystals passed our check of the changes between like cases, against measured or tabulated enthalpies, which include the vibrations that these energies lack. r²SCAN+rVV10's mean errors, with their shares of the enthalpies' mean size, were 0.17 eV (5%) for 19 sublimations of halides, 0.10 eV (9%) for 13 gaseous dimers and adducts, 0.31 eV (33%) for 9 gas reactions that each exchange two to four F for Cl (half of it from InF₃ alone) and 0.33 eV (35%) for 4 reactions that form gaseous acetylacetonates. In the first two groups its values mostly lie above the enthalpies. On r²SCAN+rVV10's structures the four shares were 4, 8, 50 and 52% in HSE06-D3(BJ); 11, 10, 39 and 46% in rev-vdW-DF2; 43, 42, 41 and 53% in RPBE; 4, 5, 35 and 24% in ωB97M-V.", "Energies are electronic ones, extrapolated to no smearing, with no zero-point, thermal or entropy terms and no spin–orbit coupling. They hold for this slab and coverage, and the slab's size wasn't varied for this case."], "doubts": ["Its metal atoms are sixfold, under a closed layer of bridging F, so it's probably far less reactive than a rough fluorinated surface.", "Some of these results are doubtful; see the notes after them."], "reacting_bonds": {"site_and_mechanism": "Ga goes to a bridging F of the same Al atom", "bonds_to_form": ["C136–Al104", "Ga127–F120"], "bonds_to_break": ["Ga127–C136"], "bonds_free_to_break_or_stay": ["F120–Al104"]}, "outcome": "One saddle was found on the path. The step's largest rise is from the path's start to the products apart.", "values": [{"quantity": "barrier", "definition": "The energy of the saddle less that of the path's start.", "eV": {"r²SCAN+rVV10": 1.64, "HSE06-D3(BJ)": 1.76, "rev-vdW-DF2": 1.6, "RPBE": 1.91, "ωB97M-V": 1.62}, "agreement": "The slab's 4 methods with dispersion span 0.16 eV, or 10% of r²SCAN+rVV10's value.", "zero_point_term_to_add_eV": {"r²SCAN+rVV10": -0.01}}, {"quantity": "saddle's energy from the gas", "definition": "The energy of the saddle less that of the reactants apart. It's negative where the saddle lies below the gas's level.", "eV": {"r²SCAN+rVV10": 1.24, "HSE06-D3(BJ)": 1.27, "rev-vdW-DF2": 1.27, "RPBE": 2.16, "ωB97M-V": 1.2}, "agreement": "The slab's 4 methods with dispersion agree on the sign, and span 0.07 eV, or 6% of r²SCAN+rVV10's value. RPBE, without dispersion, has the same sign as r²SCAN+rVV10."}, {"quantity": "reverse barrier, with further reactions", "definition": "The energy of the saddle less that of the path's end. It isn't that of the equation as written, since other bonds have changed too (in the path's end, F107–Ga127 formed, and F120–Ga127 parted).", "eV": {"r²SCAN+rVV10": 0.38, "HSE06-D3(BJ)": 0.38, "rev-vdW-DF2": 0.53, "RPBE": 0.77, "ωB97M-V": 0.45}, "agreement": "The slab's 4 methods with dispersion span 0.15 eV, or 39% of r²SCAN+rVV10's value.", "zero_point_term_to_add_eV": {"r²SCAN+rVV10": 0.0}}, {"quantity": "largest rise", "definition": "Each method's own largest rise from one state to a later one, between the reactants and the products, among the states that it calculated. In r²SCAN+rVV10 it's from the path's start to the products apart.", "eV": {"r²SCAN+rVV10": 2.01, "HSE06-D3(BJ)": 2.0, "rev-vdW-DF2": 1.83, "RPBE": 2.16, "ωB97M-V": 2.0}, "agreement": "The slab's 4 methods with dispersion span 0.18 eV, or 9% of r²SCAN+rVV10's value."}, {"quantity": "adsorption energy", "definition": "The energy of the path's start less that of the reactants apart. It's negative where the gas binds, before it reacts. Only places near the reacting sites were searched.", "eV": {"r²SCAN+rVV10": -0.4, "HSE06-D3(BJ)": -0.49, "rev-vdW-DF2": -0.33, "RPBE": 0.24, "ωB97M-V": -0.42}, "agreement": "The slab's 4 methods with dispersion agree on the sign, and span 0.16 eV, or 40% of r²SCAN+rVV10's value. RPBE, without dispersion, has the opposite sign to r²SCAN+rVV10."}, {"quantity": "reaction energy", "definition": "The energy of the products apart less that of the reactants apart. It's negative where the step releases energy. The surface after was relaxed from this path's end, and may not be in its lowest form.", "eV": {"r²SCAN+rVV10": 1.61, "HSE06-D3(BJ)": 1.51, "rev-vdW-DF2": 1.5, "RPBE": 1.68, "ωB97M-V": 1.58}, "agreement": "The slab's 4 methods with dispersion agree on the sign, and span 0.11 eV, or 7% of r²SCAN+rVV10's value. RPBE, without dispersion, has the same sign as r²SCAN+rVV10."}, {"quantity": "reaction energy before anything leaves, with further reactions", "definition": "The energy of the path's end less that of the reactants apart. It isn't that of the equation as written, since other bonds have changed too (in the path's end, F107–Ga127 formed, and F120–Ga127 parted).", "eV": {"r²SCAN+rVV10": 0.86, "HSE06-D3(BJ)": 0.9, "rev-vdW-DF2": 0.74, "RPBE": 1.39, "ωB97M-V": 0.75}, "agreement": "The slab's 4 methods with dispersion agree on the sign, and span 0.16 eV, or 19% of r²SCAN+rVV10's value. RPBE, without dispersion, has the same sign as r²SCAN+rVV10."}, {"quantity": "desorption energy of what leaves, with further reactions", "definition": "The energy of the products apart less that of the path's end. It includes the surface's relaxation afterwards, and no barrier to it was searched for. It isn't that of the equation as written, since other bonds have changed too (in the path's end, F107–Ga127 formed, and F120–Ga127 parted).", "eV": {"r²SCAN+rVV10": 0.75, "HSE06-D3(BJ)": 0.62, "rev-vdW-DF2": 0.76, "RPBE": 0.29, "ωB97M-V": 0.83}, "agreement": "The slab's 4 methods with dispersion agree on the sign, and span 0.21 eV, or 28% of r²SCAN+rVV10's value. RPBE, without dispersion, has the same sign as r²SCAN+rVV10."}], "rate_constants": {"about": "log₁₀ of rates in s⁻¹ over one saddle at one site, by harmonic transition-state theory. Each takes its method's energies, and r²SCAN+rVV10's quantum vibrations of the atoms that the zero-point terms cover, with those under 50 cm⁻¹ raised to that. The spread is that of the methods with dispersion. It isn't the whole error, since tunnelling, other paths, anharmonic motion and the other atoms' entropy are left out. None is given where a barrier is too low for the theory, or from a molecule that the method binds by under 3kT. They haven't been checked against measurements, and aren't rates of growth or etching.", "tables": [{"of": "From the path's start over the saddle. The molecule can desorb instead, so this doesn't rank gases by how readily they react. The products lie above this saddle, so the whole step can be far slower.", "rates": [{"celsius": 150, "log10_per_second": {"r²SCAN+rVV10": -6.9, "HSE06-D3(BJ)": -8.3, "rev-vdW-DF2": -6.4, "RPBE": null, "ωB97M-V": -6.6}, "spread_in_decades": 1.9}, {"celsius": 250, "log10_per_second": {"r²SCAN+rVV10": -3.1, "HSE06-D3(BJ)": -4.3, "rev-vdW-DF2": -2.8, "RPBE": null, "ωB97M-V": -3.0}, "spread_in_decades": 1.5}, {"celsius": 350, "log10_per_second": {"r²SCAN+rVV10": -0.6, "HSE06-D3(BJ)": -1.6, "rev-vdW-DF2": -0.3, "RPBE": null, "ωB97M-V": -0.5}, "spread_in_decades": 1.3}]}]}, "states": {"about": "All of these are r²SCAN+rVV10's, unless a key names another method. An atom's number is its place in the cell, and a bonded neighbour is any atom within about 1.3 times the sum of the covalent radii, which at a saddle can be a mere contact. Energies count from the surface before the step, with any arriving gas far away. An imaginary wavenumber is from DFT's curvature along a direction that the optimiser's model gave, so its size is a lower limit. Stiff vibrations are the harmonic ones above 1300 cm⁻¹, of the atoms around the reacting bonds alone. A slab's gap and edges are those of the whole thin slab at its k-points, surface states and underside included, so they aren't the material's own. Where a molecule has no bound empty level, its LUMO is a state of its box. The dipole is the whole cell's, and is positive where its positive end is on top.", "in_order": [{"state": "the surface before the step", "is": "a minimum", "lengths_Å": {"F120–Al104": 1.76}, "bonded_neighbours_Å": {"Al104": "F113 1.76, F116 1.76, F120 1.76, O79 1.92, O74 1.92, O73 1.92", "F120": "Al104 1.76, Al92 1.84"}, "bader_charges_e": {"Al104": 2.62, "F120": -0.89}, "gap_eV": {"r²SCAN+rVV10": 7.71, "HSE06-D3(BJ)": 8.7}, "band_edges_from_the_vacuum_eV": {"r²SCAN+rVV10": {"highest_filled": -9.32, "lowest_empty": -1.61}, "HSE06-D3(BJ)": {"highest_filled": -10.19, "lowest_empty": -1.5}}, "dipole_e_Å": -0.04}, {"state": "the arriving gas", "is": "a molecule of GaC₃H₉", "lengths_Å": {"Ga127–C136": 1.96}, "stiff_vibrations_per_cm": [1450, 1454, 3022, 3090, 3118], "bonded_neighbours_Å": {"Ga127": "C128 1.96, C136 1.96, C132 1.96", "C136": "H138 1.09, H137 1.09, H139 1.09, Ga127 1.96"}, "bader_charges_e": {"Ga127": 1.31, "C136": -0.41}, "homo_lumo_gap_eV": {"r²SCAN+rVV10": 5.43, "HSE06-D3(BJ)": 6.16}}, {"state": "the path's start", "is": "a minimum", "energy_eV": -0.4, "lengths_Å": {"C136–Al104": 3.83, "Ga127–F120": 2.88, "Ga127–C136": 1.96, "F120–Al104": 1.77}, "stiff_vibrations_per_cm": [1449, 1456, 3020, 3088, 3121], "bonded_neighbours_Å": {"Al104": "F113 1.76, F116 1.76, F120 1.77, O74 1.92, O73 1.92, O79 1.92", "F120": "Al104 1.77, Al92 1.87", "Ga127": "C132 1.96, C128 1.96, C136 1.96", "C136": "H139 1.09, H138 1.09, H137 1.10, Ga127 1.96"}, "bader_charges_e": {"Al104": 2.62, "F120": -0.9, "Ga127": 1.32, "C136": -0.42, "sum over the atoms from the gas": 0.03}, "gap_eV": {"r²SCAN+rVV10": 4.72, "HSE06-D3(BJ)": 5.41}, "dipole_e_Å": -0.07}, {"state": "the saddle", "is": "a saddle", "energy_eV": 1.24, "lengths_Å": {"C136–Al104": 2.14, "Ga127–F120": 2.29, "Ga127–C136": 2.16, "F120–Al104": 1.73}, "angles_deg": {"Ga127–C136–Al104": 86, "F120–Al104–C136": 98, "C136–Ga127–F120": 82, "Al104–F120–Ga127": 93}, "imaginary_wavenumber_per_cm": 85, "stiff_vibrations_per_cm": [1448, 1459, 2980, 3011, 3117], "bonded_neighbours_Å": {"Al104": "F113 1.69, F116 1.70, F120 1.73, C136 2.14", "F120": "Al104 1.73, Al92 1.96, Ga127 2.29", "Ga127": "C132 1.93, C128 1.93, C136 2.16, F120 2.29", "C136": "H139 1.09, H137 1.10, H138 1.10, Al104 2.14, Ga127 2.16"}, "bader_charges_e": {"Al104": 2.6, "F120": -0.91, "Ga127": 1.38, "C136": -0.74}, "gap_eV": {"r²SCAN+rVV10": 6.47, "HSE06-D3(BJ)": 7.13}, "dipole_e_Å": 1.11, "other_bonds_since_the_reactants": "O73–Al104, O74–Al104 and O79–Al104 parted"}, {"state": "the path's end", "is": "a minimum", "energy_eV": 0.86, "lengths_Å": {"C136–Al104": 1.93, "Ga127–F120": 2.46, "Ga127–C136": 3.33, "F120–Al104": 1.76}, "stiff_vibrations_per_cm": [1445, 1456, 3013, 3079, 3099], "bonded_neighbours_Å": {"Al104": "F113 1.70, F116 1.71, F120 1.76, C136 1.93", "F120": "Al104 1.76, Al92 2.01", "Ga127": "C132 1.92, C128 1.92, F107 2.02", "C136": "H139 1.09, H137 1.09, H138 1.09, Al104 1.93"}, "bader_charges_e": {"Al104": 2.56, "F120": -0.91, "Ga127": 1.44, "C136": -0.77}, "gap_eV": {"r²SCAN+rVV10": 5.37, "HSE06-D3(BJ)": 6.57}, "dipole_e_Å": 1.33, "other_bonds_since_the_reactants": "F107–Ga127 formed, and O73–Al104, O74–Al104, O79–Al104 and Al92–F107 parted"}, {"state": "the surface after the step", "is": "a minimum", "lengths_Å": {"C136–Al104": 2.03}, "stiff_vibrations_per_cm": [1337, 1465, 1483, 3008, 3135, 3195], "bonded_neighbours_Å": {"Al104": "F116 1.77, F113 1.79, O79 1.92, O73 1.93, O74 1.99, C136 2.03", "C136": "H139 1.08, H137 1.09, H138 1.10, Al104 2.03, Al92 2.24"}, "bader_charges_e": {"Al104": 2.58, "C136": -0.9}, "gap_eV": {"r²SCAN+rVV10": 7.04, "HSE06-D3(BJ)": 7.83}, "band_edges_from_the_vacuum_eV": {"r²SCAN+rVV10": {"highest_filled": -8.41, "lowest_empty": -1.37}, "HSE06-D3(BJ)": {"highest_filled": -9.08, "lowest_empty": -1.25}}, "dipole_e_Å": 0.14, "other_bonds_since_the_reactants": "Al92–C136 formed"}, {"state": "the leaving gas", "is": "a molecule of GaC₂H₆F", "lengths_Å": {"Ga127–F120": 1.77}, "bonded_neighbours_Å": {"F120": "Ga127 1.77", "Ga127": "F120 1.77, C128 1.94, C132 1.94"}, "bader_charges_e": {"F120": -0.76, "Ga127": 1.49}, "homo_lumo_gap_eV": {"r²SCAN+rVV10": 5.87, "HSE06-D3(BJ)": 6.65}}]}, "structures": {"about": "Positions in Å of the reacting groups and the atoms that hold them, with the vacuum along +z. The minima and saddles are r²SCAN+rVV10's. The slab is periodic in its plane, so two bonded atoms may be printed a cell apart.", "the path's start": "O73 1.11 0.96 10.25; O74 0.28 -1.44 10.24; O79 -1.38 0.48 10.24; Al92 -1.80 2.07 11.15; Al104 0.00 -0.01 11.48; F107 -1.92 3.51 12.31; F113 1.52 -0.32 12.30; F116 -1.04 -1.16 12.31; F120 -0.49 1.46 12.33; Ga127 -0.66 1.70 15.19; C128 -2.62 1.73 15.31; H129 -3.06 2.57 14.76; H130 -3.08 0.80 14.96; H131 -2.90 1.86 16.36; C132 0.35 3.38 15.27; H133 0.66 3.55 16.30; H134 1.26 3.33 14.67; H135 -0.23 4.25 14.96; C136 0.31 0.00 15.29; H137 0.35 -0.29 16.35; H138 -0.20 -0.81 14.76; H139 1.33 0.08 14.94", "the saddle": "O73 1.15 0.99 10.26; O74 0.29 -1.48 10.28; O79 -1.44 0.50 10.23; Al92 -1.80 2.05 11.04; Al104 0.06 -0.10 12.41; F107 -1.91 3.48 12.30; F113 1.71 -0.44 12.31; F116 -1.23 -1.21 12.33; F120 -0.46 1.56 12.39; Ga127 -0.68 1.63 14.66; C128 -2.55 1.43 15.11; H129 -3.12 2.28 14.74; H130 -2.97 0.52 14.70; H131 -2.63 1.41 16.20; C132 0.73 2.89 15.07; H133 1.08 2.71 16.09; H134 1.57 2.78 14.38; H135 0.37 3.92 15.01; C136 0.29 -0.30 14.53; H137 -0.31 -0.42 15.43; H138 0.30 -1.35 14.20; H139 1.32 -0.07 14.83", "the path's end": "O73 1.15 1.01 10.21; O74 0.30 -1.53 10.19; O79 -1.45 0.46 10.18; Al92 -1.76 1.95 11.00; Al104 0.01 -0.05 13.11; F107 -1.85 3.60 12.52; F113 1.53 -0.35 12.41; F116 -1.09 -1.14 12.40; F120 -0.53 1.53 12.53; Ga127 -1.44 2.89 14.37; C128 -3.13 2.26 15.00; H129 -3.93 2.83 14.53; H130 -3.27 1.20 14.76; H131 -3.17 2.39 16.08; C132 0.26 3.56 14.96; H133 0.37 3.32 16.02; H134 1.08 3.13 14.39; H135 0.30 4.64 14.84; C136 0.00 -0.03 15.04; H137 -0.95 0.25 15.50; H138 0.21 -1.05 15.40; H139 0.79 0.61 15.46"}, "notes_on_the_results": {"doubts": ["By the path's end, F107–Ga127 formed, and F120–Ga127 parted too. The equation doesn't show that, and the energies include it."]}, "run_times": ["search for a molecule's low forms with the learned potential OrbMol-v2, 2 runs (10 to 13 atoms): 24 to 27 s each on 8 vCPUs (AMD EPYC).", "search for the step's paths with the learned potential PET-MAD and D3(BJ) (139 atoms): 7,872 s on 16 vCPUs (Intel Xeon).", "r²SCAN+rVV10 relaxation, with the learned potential PET-MAD choosing the steps, 7 runs (126 to 139 atoms): 30 to 289 s each on 16 vCPUs (AMD EPYC, Intel Xeon).", "r²SCAN+rVV10 single point, with a search for lower electronic states, 10 runs (126 to 139 atoms): 41 to 179 s each on 16 vCPUs (AMD EPYC, AMD EPYC 9755, Intel Xeon).", "r²SCAN+rVV10 relaxation of a molecule in the DFT code, with the learned potential PET-MAD choosing the steps, 3 runs (10 to 13 atoms): 30 to 38 s each on 8 vCPUs (AMD EPYC, Intel Xeon).", "r²SCAN+rVV10 single point of a molecule in the DFT code, with a search for lower electronic states, 5 runs (10 to 13 atoms): 36 to 64 s each on 8 vCPUs (AMD EPYC, Intel Xeon).", "r²SCAN+rVV10 search for saddles and their ends in the DFT code, with the learned potential PET-MAD choosing the steps (139 atoms): 1,570 s on 16 vCPUs (AMD EPYC).", "rev-vdW-DF2 single point of a molecule in the DFT code, with a search for lower electronic states, 4 runs (10 to 13 atoms): 23 to 47 s each on 8 vCPUs (AMD EPYC, Intel Xeon).", "RPBE single point of a molecule in the DFT code, with a search for lower electronic states, 4 runs (10 to 13 atoms): 14 to 22 s each on 8 vCPUs (AMD EPYC, Intel Xeon).", "HSE06-D3(BJ) single point of a molecule in the DFT code, with a search for lower electronic states, 3 runs (10 to 13 atoms): 37 to 42 s each on 8 vCPUs (AMD EPYC, Intel Xeon).", "ωB97M-V single point of a molecule in the DFT code, with a search for lower electronic states, 2 runs (10 to 13 atoms): 85 to 291 s each on 8 vCPUs (AMD EPYC, Intel Xeon).", "rev-vdW-DF2 single point, with a search for lower electronic states, 3 runs (126 to 129 atoms): 29 to 68 s each on 16 vCPUs (AMD EPYC).", "RPBE single point, with a search for lower electronic states, 3 runs (126 to 129 atoms): 22 to 38 s each on 16 vCPUs (AMD EPYC).", "HSE06-D3(BJ) single point, with a search for lower electronic states, 3 runs (126 to 129 atoms): 12 to 16 s each on one H200.", "ωB97M-V single point, with a search for lower electronic states (126 atoms): 22 s on one H100.", "rev-vdW-DF2 single points on 4 structures in the DFT code, with a search for lower electronic states (139 atoms): 222 s on 16 vCPUs (Intel Xeon).", "RPBE single points on 4 structures in the DFT code, with a search for lower electronic states (139 atoms): 308 s on 16 vCPUs (Intel Xeon).", "HSE06-D3(BJ) single points on 4 structures in the DFT code, with a search for lower electronic states (139 atoms): 2,462 s on 16 vCPUs (Intel Xeon).", "ωB97M-V single points on 4 structures in the DFT code, with a search for lower electronic states (139 atoms): 3,390 s on 16 vCPUs (Intel Xeon).", "r²SCAN+rVV10 force constants by finite differences in the DFT code, 5 runs (126 to 139 atoms): 463 to 1,124 s each on 16 vCPUs (AMD EPYC, Intel Xeon).", "r²SCAN+rVV10 force constants by finite differences in the DFT code, 2 runs (10 to 13 atoms): 142 to 622 s each on 8 vCPUs (Intel Xeon).", "search for bound states with the learned potential PET-MAD and D3(BJ) (139 atoms): 365 s on 16 vCPUs (Intel Xeon).", "ωB97M-V single point, with a search for lower electronic states, 2 runs (126 to 129 atoms): 25 to 27 s each on one H200.", "search for low forms with the learned potential PET-MAD and D3(BJ) (129 atoms): 1,367 s on 16 vCPUs (AMD EPYC).", "r²SCAN+rVV10 relaxation of a molecule in the DFT code, with the learned potential OrbMol-v2 choosing the steps, 2 runs (10 to 13 atoms): 18 to 20 s each on 16 vCPUs (AMD EPYC).", "HSE06-D3(BJ) single point of a molecule in the DFT code, with a search for lower electronic states (13 atoms): 14 s on one H200.", "ωB97M-V single point of a molecule in the DFT code, with a search for lower electronic states, 2 runs (10 to 13 atoms): 19 to 20 s each on one H200.", "a run of the DFT code that needed more memory (10 atoms): 65 s on 8 vCPUs (AMD EPYC)."]}